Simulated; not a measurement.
{"material": "Hf0.5Zr0.5O2 with Sn on 6.25% of the cation sites, as a (001) film at +2% biaxial strain", "series": ["Hf0.5Zr0.5O2 with 2 X on cation sites, in a cell of 32 formula units, as a (001) film at +2% strain: the element X changes", "Hf0.5Zr0.5O2 with 2 Sn on cation sites, in a cell of 32 formula units, as a (001) film: the strain changes", "Fluorite oxides with 2 Sn on cation sites, in a cell of 32 formula units, as a (001) film at +2% strain: the host changes"], "method": "Plane-wave PAW DFT in our DFT code, with static nuclei, in a neutral periodic cell of 32 formula units, Hf15Zr15Sn2O64. Structures were searched with the learned potential PET-MAD, which also proposed the steps, and relaxed on r²SCAN+rVV10's forces at the k-point (¼, ¼, ¼). Values in r²SCAN, PBEsol and LDA are each relaxed again in that functional, on its own lattice, and HSE06's are single points on the r²SCAN+rVV10 structures. Energies, gaps and charges are taken on four k-points that include Γ, after a search for lower electronic states, which also tries spin in the main method, and in the others if the gap is narrow. A gap is between the last filled and the first empty level there, a defect's included. The smooth cutoff is centred at 570 eV, or 510 eV in HSE06. The film is a bulk cell with no surfaces, whose plane is held at this strain from the same composition's stress-free polar phase (positive is tensile). It can stretch and shear out of that plane. The polar phase's long axis is a, its polar and spacer layers alternate along b, and its polar axis is c. Space groups are those of the pure oxides. The starting state was tested for a plateau by relaxing its atoms further, towards 0.001 eV/Å, and then its cell if they moved, and any fall of over 0.5 meV per formula unit was kept. The reversed states and any minimum on a route weren't tested so. The cations are in one fixed quasi-random arrangement. Coordinations are Hoppe's effective ones, with their weighted bond lengths. The dopants' and vacancies' sites aren't searched again in the reversed state, so it can differ in energy. Uniform reversal is a climbing elastic band on which the rows of anions along c are held in step, as is the ions' net shift along a and b. The atoms are otherwise free. A barrier is its top over the starting state. That top wasn't tested for a second unstable direction, so a lower way may lie beside it. The polarisation is half the charge that a reversal moves along c, by Berry phases. Those phases, and the images' and the reversed state's energies, are at (¼, ¼, ¼). The steepest slope is the field along c at which the band's own path would run downhill throughout. Nothing is relaxed in a field, so it only estimates the intrinsic coercive field. Real films switch by nuclei and moving walls, at lower fields. The free path holds no atoms, and its barrier depends on the cell's size. It was searched with PET-MAD, on which its way between the saddles rests. The other methods have only the saddle that is highest in the main one.", "known_errors": ["The checks against measurements give mean differences, for r²SCAN+rVV10 unless another method is named. Our marks were set beforehand. A value's is in brackets, and changes between compositions or stresses have to be within 50% of their size, with 80% going the right way.", "The polarisation by the tetragonal route, against spontaneous ones inferred from Y-doped HfO2 films: 12% off on 3 values (mark 20%). This met our marks.", "That polarisation, against √3 times the remanent one of (111) HfO2 films with Ce, Y or Zr: 2.1 times as large on 5 values (mark 20%); the changes are 46% off; 2 of 2 go the right way. This missed our marks. A remanent value counts only the part of a film that is polar and switches.", "The steepest slope of a uniform reversal's energy against its polarisation, on the route where it's least, against the coercive fields along c of (111) HfO2 films with Ce, Y or Zr: 7.7 times as large on 5 values (mark 50%). This missed our marks. Films switch by nuclei and moving walls.", "Barriers have no measured values. Other dopants weren't checked, nor the effects of vacancies or strain.", "VASP's r²SCAN+rVV10 differs by 4% on 22 barriers (of 74 meV per formula unit on average).", "In undoped crystals, on 24 barriers (of 106 meV per formula unit on average), the differences from the RPA are 5% for r²SCAN+rVV10, 7% for r²SCAN, 5% for PBEsol, 9% for LDA and 12% for HSE06.", "The free path is searched twice, the second time harder, and the lower sound one is kept. ", "Our DFT code warns that the Berry phases' mesh is coarse, but 2×2×4 k-points changed 15 polarisations by 0.3% at most.", "Another quasi-random arrangement of the dopants changed 48 uniform barriers by 11% on average, and 37 meV per formula unit at most."], "doubts": ["Some of these results are doubtful; see the notes after them."], "starting_state": {"r²SCAN+rVV10": {"a_b_c_A": [5.36, 5.137, 5.016], "angles_deg": [90.3, 90.0, 90.0], "volume_per_cation_site_A3": 34.53, "by_element": {"Sn": {"coordination": 5.9, "bond_A": 2.095, "bader_charge_e": 2.58}, "Hf": {"coordination": 6.5, "bond_A": 2.138, "bader_charge_e": 2.73}, "Zr": {"coordination": 6.6, "bond_A": 2.154, "bader_charge_e": 2.69}, "O": {"coordination": 3.3, "bond_A": 2.143, "bader_charge_e": -1.35}}, "mean_anion_shifts_from_fluorite_A": {"tetragonal_along_a": 0.389, "polar_along_c": 0.246, "antipolar_along_c": 0.266}, "mean_stress_in_the_plane_GPa": 7.6}, "gap_eV": {"r²SCAN+rVV10": 4.31, "HSE06": 5.42}}, "uniform_reversal": {"by the tetragonal structure": {"motion": "The threefold oxygens go back through their fluorite sites, and the same layers end polar.", "barrier_meV_per_formula_unit": {"r²SCAN+rVV10": 52.7, "LDA": 53.2, "HSE06": 51.8}, "polarisation_uC_per_cm2": {"r²SCAN+rVV10": 42.6, "r²SCAN": 39.0, "PBEsol": 43.7, "LDA": 48.0}, "reversed_state's_energy_meV_per_formula_unit": {"r²SCAN+rVV10": 2.2, "r²SCAN": 2.6, "PBEsol": 1.7, "LDA": 1.5}, "no_field": "In r²SCAN+rVV10, r²SCAN, PBEsol and LDA the band takes another way, or is too irregular for one.", "r²SCAN+rVV10": {"tetragonal_minimum": "none, so the band may pass by other structures", "note": "A structure on the way lies below both polar states, so they're only metastable against it.", "anions'_mean_travel_against_the_cations_A": 0.494, "effective_charge_of_an_anion_over_that_travel_e": -1.86, "images": {"charge_switched_uC_per_cm2": [0.0, 5.5, 11.7, 19.1, 27.8, 36.5, 37.6, 40.3, 41.4, 40.6, 41.6, 41.4, 41.3, 40.7, 41.2, 41.5, 41.7, 41.8, 43.4, 46.0, 51.4, 57.4, 64.2, 71.5, 77.1, 81.7, 85.2], "energy_meV_per_formula_unit": [0.0, 4.7, 17.6, 35.0, 48.4, 52.4, 52.6, 51.6, 49.4, 43.8, 44.1, 44.1, 43.9, 39.1, 19.3, -4.2, -26.1, -46.7, -56.2, -38.5, -14.4, 3.8, 7.5, 8.9, 14.2, 6.6, 2.2], "largest_force_left_eV_per_A": 0.07}}, "top": {"r²SCAN+rVV10": {"a_b_c_A": [5.36, 5.137, 5.027], "angles_deg": [90.7, 89.6, 90.0], "volume_per_cation_site_A3": 34.6, "by_element": {"Sn": {"coordination": 5.5, "bond_A": 2.065, "bader_charge_e": 2.57}, "Hf": {"coordination": 5.7, "bond_A": 2.109, "bader_charge_e": 2.73}, "Zr": {"coordination": 6.1, "bond_A": 2.141, "bader_charge_e": 2.7}, "O": {"coordination": 2.9, "bond_A": 2.121, "bader_charge_e": -1.35}}, "mean_anion_shifts_from_fluorite_A": {"tetragonal_along_a": 0.346, "polar_along_c": 0.026, "antipolar_along_c": 0.072}, "mean_stress_in_the_plane_GPa": 6.6}, "gap_eV": {"r²SCAN+rVV10": 4.63, "HSE06": 5.73}}}, "with the layers changing roles": {"motion": "The spacer layers turn polar as the polar ones turn into spacers. Halfway is the Pbcn structure, or the tetragonal one where the antipolar shift vanishes.", "barrier_meV_per_formula_unit": {"r²SCAN+rVV10": 11.5, "r²SCAN": 5.3, "PBEsol": 10.3, "LDA": 18.7, "HSE06": 3.7}, "HSE06_along_the_band": {"about": "The r²SCAN+rVV10 top is image 3, where the start is 0. HSE06 was run on each inner image whose r²SCAN+rVV10 energy over the start is positive and exceeds 80% of HSE06's at that top, and its highest counts as its top. Its own path wasn't relaxed.", "energy_by_image_meV_per_formula_unit": {"1": 1.4, "2": 3.7, "3": 2.8, "4": -2.2, "5": -5.0, "6": -7.0, "7": -8.9, "8": -14.7, "16": -18.1, "17": -10.0, "18": -7.3, "19": -2.5, "20": 2.1, "21": 3.0, "22": 1.0}}, "polarisation_uC_per_cm2": {"r²SCAN+rVV10": 42.3, "r²SCAN": 38.7, "PBEsol": 43.4, "LDA": 47.7}, "steepest_slope_as_a_field_there_and_back_MV_per_cm": {"r²SCAN+rVV10": [26.7, 28.9], "r²SCAN": [26.3, 29.5], "PBEsol": [27.8, 32.5]}, "reversed_state's_energy_meV_per_formula_unit": {"r²SCAN+rVV10": 0.0, "r²SCAN": 0.0, "PBEsol": -0.1, "LDA": 0.0}, "no_field": "In LDA the band takes another way, or is too irregular for one.", "antipolar_shift_near_halfway_A": {"r²SCAN+rVV10": 0.29, "r²SCAN": 0.29, "PBEsol": 0.29, "LDA": 0.29}, "r²SCAN+rVV10": {"note": "A structure on the way lies below both polar states, so they're only metastable against it.", "anions'_mean_travel_against_the_cations_A": 0.491, "effective_charge_of_an_anion_over_that_travel_e": -1.86, "images": {"charge_switched_uC_per_cm2": [0.0, 2.9, 6.5, 8.9, 12.2, 14.0, 17.8, 22.2, 26.3, 31.4, 36.1, 40.1, 42.0, 44.0, 47.8, 52.5, 57.3, 63.0, 68.3, 71.2, 75.7, 77.9, 81.5, 84.6], "energy_meV_per_formula_unit": [0.0, 4.5, 10.4, 11.5, 8.3, 5.3, 6.6, 8.5, 6.0, -6.4, -27.4, -50.1, -62.0, -53.1, -32.2, -10.7, 3.0, 6.5, 5.5, 8.9, 10.5, 9.7, 4.3, 0.0], "largest_force_left_eV_per_A": 0.07}}, "top": {"r²SCAN+rVV10": {"a_b_c_A": [5.36, 5.137, 5.046], "angles_deg": [90.4, 87.8, 90.0], "volume_per_cation_site_A3": 34.71, "by_element": {"Sn": {"coordination": 5.9, "bond_A": 2.077, "bader_charge_e": 2.59}, "Hf": {"coordination": 6.3, "bond_A": 2.121, "bader_charge_e": 2.73}, "Zr": {"coordination": 6.4, "bond_A": 2.143, "bader_charge_e": 2.69}, "O": {"coordination": 3.2, "bond_A": 2.13, "bader_charge_e": -1.35}}, "mean_anion_shifts_from_fluorite_A": {"tetragonal_along_a": 0.408, "polar_along_c": 0.195, "antipolar_along_c": 0.274}, "mean_stress_in_the_plane_GPa": 5.0}, "gap_eV": {"r²SCAN+rVV10": 4.49, "HSE06": 5.6}}}, "across the cation planes": {"motion": "The threefold oxygens go on through a plane of cations, by the Pbcm structure. That moves charge the opposite way to the other two routes.", "barrier_meV_per_formula_unit": {"r²SCAN+rVV10": 159.5, "r²SCAN": 183.0, "PBEsol": 160.3, "LDA": 145.2, "HSE06": 202.8}, "polarisation_uC_per_cm2": {"r²SCAN+rVV10": 74.1, "r²SCAN": 77.1, "PBEsol": 73.2, "LDA": 70.7}, "steepest_slope_as_a_field_there_and_back_MV_per_cm": {"r²SCAN+rVV10": [15.0, 15.1], "r²SCAN": [16.2, 16.3], "PBEsol": [15.3, 15.4], "LDA": [14.9, 15.0]}, "reversed_state's_energy_meV_per_formula_unit": {"r²SCAN+rVV10": 0.9, "r²SCAN": 0.9, "PBEsol": 0.7, "LDA": 0.7}, "r²SCAN+rVV10": {"anions'_mean_travel_against_the_cations_A": 0.763, "effective_charge_of_an_anion_over_that_travel_e": -2.09, "images": {"charge_switched_uC_per_cm2": [0.0, 8.4, 18.9, 34.2, 53.6, 74.2, 94.6, 113.9, 129.2, 139.6, 148.1], "energy_meV_per_formula_unit": [0.0, 8.3, 35.4, 84.2, 136.9, 159.4, 137.2, 84.5, 35.7, 9.1, 0.9], "largest_force_left_eV_per_A": 0.04}}, "top": {"r²SCAN+rVV10": {"a_b_c_A": [5.36, 5.137, 4.834], "angles_deg": [90.2, 90.0, 90.0], "volume_per_cation_site_A3": 33.28, "by_element": {"Sn": {"coordination": 6.0, "bond_A": 2.11, "bader_charge_e": 2.56}, "Hf": {"coordination": 6.4, "bond_A": 2.148, "bader_charge_e": 2.73}, "Zr": {"coordination": 6.4, "bond_A": 2.161, "bader_charge_e": 2.68}, "O": {"coordination": 3.2, "bond_A": 2.14, "bader_charge_e": -1.35}}, "mean_anion_shifts_from_fluorite_A": {"tetragonal_along_a": 0.372, "polar_along_c": 0.605, "antipolar_along_c": 0.605}, "mean_stress_in_the_plane_GPa": 9.9}, "gap_eV": {"r²SCAN+rVV10": 3.92, "HSE06": 5.03}}}}, "easiest_uniform_route": {"r²SCAN+rVV10": "with the layers changing roles", "LDA": "with the layers changing roles", "HSE06": "with the layers changing roles"}, "lowest_free_path_found": {"search": "PET-MAD relaxed 14 paths, towards 3 reversed states. The one that was kept, by its r²SCAN+rVV10 top, began as the route with the layers changing roles, taken as a moving front. It has 2 high summits in PET-MAD, of which r²SCAN+rVV10 refined 1.", "barrier_meV_per_formula_unit": {"r²SCAN+rVV10": 10.8, "r²SCAN": 4.6, "PBEsol": 9.5, "LDA": 17.6, "HSE06": 1.8}, "note": "Its rows of oxygen are in step at its top, as at a saddle of uniform reversal, though a single atom can lead the motion there.", "PET-MAD": {"deepest_well_on_the_way_under_both_polar_states_meV_per_formula_unit": 68}, "r²SCAN+rVV10": {"barrier_eV_per_cell": 0.35, "rows_of_oxygen_at_the_top": {"under a fifth of the way": 16, "on their way": 0, "over four fifths of the way": 0}}, "top": {"r²SCAN+rVV10": {"a_b_c_A": [5.36, 5.137, 5.047], "angles_deg": [90.3, 87.8, 90.0], "volume_per_cation_site_A3": 34.72, "by_element": {"Sn": {"coordination": 5.9, "bond_A": 2.074, "bader_charge_e": 2.59}, "Hf": {"coordination": 6.3, "bond_A": 2.12, "bader_charge_e": 2.73}, "Zr": {"coordination": 6.4, "bond_A": 2.143, "bader_charge_e": 2.69}, "O": {"coordination": 3.2, "bond_A": 2.13, "bader_charge_e": -1.35}}, "mean_anion_shifts_from_fluorite_A": {"tetragonal_along_a": 0.408, "polar_along_c": 0.194, "antipolar_along_c": 0.273}, "mean_stress_in_the_plane_GPa": 5.0}, "gap_eV": {"r²SCAN+rVV10": 4.51, "HSE06": 5.62}}}, "changes": {"from": "Hf0.5Zr0.5O2 with Sn on 6.25% of the cation sites, as a (001) film at 0% biaxial strain", "the barrier to uniform reversal by the tetragonal structure, in meV per formula unit": {"r²SCAN+rVV10": -8.0, "LDA": -4.6, "HSE06": -3.9, "methods_agree_on_the_sign": "yes among these, but there is no value in r²SCAN and PBEsol"}, "the barrier to uniform reversal with the layers changing roles, in meV per formula unit": "Not compared, as the two cases' bands pass by different structures halfway.", "the barrier to uniform reversal across the cation planes, in meV per formula unit": {"r²SCAN+rVV10": 9.6, "r²SCAN": 18.4, "PBEsol": 6.9, "LDA": -3.6, "HSE06": 20.0, "methods_agree_on_the_sign": "no"}, "the barrier on the lowest free path found, in meV per formula unit": {"r²SCAN+rVV10": -25.7, "r²SCAN": -33.5, "PBEsol": -23.9, "LDA": -17.6, "HSE06": -39.1, "methods_agree_on_the_sign": "yes", "note": "The two paths lead to different reversed states, by different routes, which the methods can rank differently. The two paths differ in kind, as only one has its rows in step at its top."}, "the polarisation that reverses by the tetragonal structure, in μC/cm²": {"r²SCAN+rVV10": -9.6, "r²SCAN": -10.6, "PBEsol": -9.1, "LDA": -7.4, "methods_agree_on_the_sign": "yes"}, "the polarisation that reverses across the cation planes, in μC/cm²": {"r²SCAN+rVV10": 5.1, "r²SCAN": 6.3, "PBEsol": 4.6, "LDA": 2.7, "methods_agree_on_the_sign": "yes"}}, "r²SCAN+rVV10_structure_at_the_top_with_the_layers_changing_roles": {"cell_A": [[10.72, 0.0, 0.0], [0.0, 10.274, 0.0], [0.382, -0.064, 10.084]], "fractional_positions": {"Sn": "0.0262 0.9911 0.0154; 0.2180 0.5066 0.2642", "Hf": "0.0183 0.0087 0.4992; 0.9760 0.2369 0.7539; 0.0097 0.4906 0.5181; 0.9767 0.7374 0.2571; 0.2685 0.2401 0.5018; 0.2659 0.7539 0.5094; 0.4902 0.2451 0.2481; 0.4767 0.2392 0.7559; 0.5210 0.5106 0.9980; 0.5188 0.4915 0.5117; 0.4817 0.7368 0.2522; 0.7246 0.0133 0.7550; 0.7652 0.2587 0.0119; 0.7679 0.2393 0.4973; 0.7689 0.7448 0.9997", "Zr": "0.9883 0.2371 0.2454; 0.0191 0.5101 0.9966; 0.9884 0.7449 0.7472; 0.2408 0.0087 0.2489; 0.2291 0.0125 0.7540; 0.2645 0.2644 0.0164; 0.2379 0.5098 0.7428; 0.2707 0.7375 0.9994; 0.5110 0.9930 0.0142; 0.5173 0.0094 0.4965; 0.4876 0.7401 0.7436; 0.7387 0.0085 0.2417; 0.7314 0.5121 0.2539; 0.7388 0.5104 0.7461; 0.7622 0.7606 0.5135", "O": "0.1422 0.1347 0.1221; 0.1153 0.1421 0.3754; 0.1371 0.1463 0.6274; 0.0759 0.1151 0.8687; 0.0829 0.3946 0.1642; 0.1823 0.4022 0.4367; 0.0711 0.4045 0.6855; 0.1856 0.4100 0.9186; 0.1438 0.6380 0.1275; 0.0792 0.6164 0.3728; 0.1392 0.6393 0.6200; 0.1157 0.6446 0.8730; 0.0731 0.9002 0.1859; 0.1846 0.9062 0.4225; 0.0750 0.9036 0.6658; 0.1875 0.9035 0.9292; 0.3918 0.1206 0.1234; 0.3659 0.1087 0.3735; 0.3874 0.1068 0.6255; 0.3288 0.1364 0.8707; 0.3269 0.3566 0.1868; 0.4342 0.3418 0.4237; 0.3262 0.3479 0.6679; 0.4355 0.3486 0.9294; 0.4001 0.6186 0.1149; 0.3321 0.6293 0.3605; 0.3897 0.6112 0.6151; 0.3658 0.6067 0.8682; 0.3318 0.8552 0.1645; 0.4336 0.8438 0.4284; 0.3221 0.8451 0.6805; 0.4342 0.8438 0.9168; 0.6412 0.1402 0.1201; 0.6152 0.1449 0.3716; 0.6375 0.1450 0.6246; 0.5773 0.1158 0.8680; 0.5795 0.4007 0.1645; 0.6842 0.4022 0.4280; 0.5729 0.4035 0.6836; 0.6867 0.4089 0.9207; 0.6432 0.6435 0.1245; 0.5841 0.6196 0.3695; 0.6398 0.6360 0.6202; 0.6151 0.6441 0.8722; 0.5741 0.9038 0.1829; 0.6844 0.9108 0.4194; 0.5785 0.8988 0.6628; 0.6849 0.9058 0.9297; 0.8926 0.1069 0.1117; 0.8647 0.1084 0.3678; 0.8874 0.1080 0.6198; 0.8241 0.1430 0.8596; 0.8271 0.3439 0.1824; 0.9336 0.3423 0.4191; 0.8295 0.3533 0.6607; 0.9353 0.3472 0.9288; 0.8917 0.6058 0.1260; 0.8330 0.6318 0.3718; 0.8896 0.6154 0.6222; 0.8651 0.6120 0.8733; 0.8243 0.8442 0.1704; 0.9335 0.8485 0.4283; 0.8233 0.8499 0.6835; 0.9345 0.8462 0.9252"}}, "notes_on_the_results": {"doubts": ["In r²SCAN+rVV10 the band by the tetragonal structure passes through a structure 56 meV per formula unit below both polar states. The barrier that is given counts from the start, and the climb out of that structure is larger.", "In r²SCAN the band by the tetragonal structure falls into another phase, and has its top between two forms of that, so its top (41.1 meV per formula unit) isn't counted as this route's barrier.", "In PBEsol the band by the tetragonal structure falls into another phase, and has its top between two forms of that, so its top (42.7 meV per formula unit) isn't counted as this route's barrier.", "In r²SCAN+rVV10 the band with the layers changing roles passes through a structure 62 meV per formula unit below both polar states. The barrier that is given counts from the start, and the climb out of that structure is larger.", "In PET-MAD the free path passes through a structure 68 meV per formula unit below both polar states. The barrier that is given counts from the start, and the climb out of that structure is larger.", "On the free path HSE06 has only a point at the r²SCAN+rVV10 top, and is much lower there. Its own top may lie elsewhere on that path and be higher."]}, "run_times": ["tighter r²SCAN+rVV10 relaxations of the phases in our DFT code, 5 runs (96 atoms): 58 to 115 s each on 8 vCPUs (AMD EPYC 9755).", "one route's r²SCAN+rVV10 relaxations and elastic bands in our DFT code, with starts and steps from PET-MAD, 3 runs (96 atoms): 778 to 3,495 s each on 8 vCPUs (AMD EPYC 9755).", "a search for paths with PET-MAD, and its r²SCAN+rVV10 saddles in our DFT code, 2 runs (96 atoms): 906 to 1,652 s each on 16 vCPUs (AMD EPYC 9755, Intel Xeon 6975P-C).", "r²SCAN+rVV10 single points in our DFT code, with a search for lower electronic states and Bader charges (96 atoms): 2,533 s on 8 vCPUs (AMD EPYC 9755).", "the phases, bands and saddle relaxed again in r²SCAN, in our DFT code, with steps from PET-MAD (96 atoms): 7,377 s on 8 vCPUs (AMD EPYC 9755).", "tighter r²SCAN relaxations of the phases in our DFT code (96 atoms): 254 s on 8 vCPUs (AMD EPYC 9755).", "r²SCAN single points in our DFT code, with a search for lower electronic states (96 atoms): 999 s on 8 vCPUs (AMD EPYC 9755).", "the phases, bands and saddle relaxed again in PBEsol, in our DFT code, with steps from PET-MAD (96 atoms): 3,582 s on 8 vCPUs (AMD EPYC 9755).", "tighter PBEsol relaxations of the phases in our DFT code (96 atoms): 170 s on 8 vCPUs (AMD EPYC 9755).", "PBEsol single points in our DFT code, with a search for lower electronic states (96 atoms): 256 s on 8 vCPUs (AMD EPYC 9755).", "the phases, bands and saddle relaxed again in LDA, in our DFT code, with steps from PET-MAD (96 atoms): 2,905 s on 8 vCPUs (AMD EPYC 9755).", "tighter LDA relaxations of the phases in our DFT code (96 atoms): 147 s on 8 vCPUs (AMD EPYC 9755).", "LDA single points in our DFT code, with a search for lower electronic states (96 atoms): 208 s on 8 vCPUs (AMD EPYC 9755).", "HSE06 single points in our DFT code, with a search for lower electronic states, 2 runs (96 atoms): 68 to 124 s each on one H100.", "r²SCAN+rVV10 single points in our DFT code, with a search for lower electronic states and Berry phases (96 atoms): 4,375 s on 8 vCPUs (AMD EPYC 9755).", "r²SCAN single points in our DFT code, with a search for lower electronic states and Berry phases (96 atoms): 5,503 s on 8 vCPUs (AMD EPYC 9755).", "PBEsol single points in our DFT code, with a search for lower electronic states and Berry phases (96 atoms): 1,586 s on 8 vCPUs (AMD EPYC 9755).", "LDA single points in our DFT code, with a search for lower electronic states and Berry phases (96 atoms): 1,140 s on 8 vCPUs (AMD EPYC 9755)."]}